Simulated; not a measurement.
{"formula": "Ac3PuO7", "space_group": "Cmcm", "property": "relaxed structure and formation energy", "method": {"name": "r²SCAN+U (U = 1 eV on Pu)", "program": "dft", "known_error": "On 18 oxides and halides of Np and Pu in our tests, each left out of the fit of its elements' energies, it missed measured formation enthalpies by 0.04 eV per atom on average, but, partly against estimated enthalpies, it put some halides 0.05 to 0.27 too low."}, "notes": ["A learned potential took the relaxation's first steps, and DFT finished it. No distortion of lower symmetry was looked for, except any that an order of spins or orbitals brings, so the crystal may be unstable against one.", "The values with spin–orbit coupling rest on a further run, with no atom moved and the spins started along c. All the others leave it out.", "The hull is built from a list of measured and predicted phases of these elements, in the same method. Most of those were relaxed by a learned potential and then loosely by DFT, which in a few left the potential's cell as it was.", "The energies of the metals with a U, and of O₂, F₂ and Cl₂, each have a shift that is fitted to measured formation enthalpies.", "The density takes Pu's mass number as 244.", "A label such as Ac1 counts that element's sites, in the structure's order.", "The formation energy is relative to fcc Ac, Pu's fitted energy and O₂'s fitted energy.", "Our list of phases has no other structure of this formula, so none was compared.", "The moments on plutonium are the spins alone, without the orbital moment, which opposes the spin and is usually as large or larger. The real moments on plutonium, and their order, may be quite different, or they may vanish.", "Actinium and plutonium have no stable isotopes, so this crystal is radioactive.", "The formation energy isn't corrected for spin–orbit coupling.", "In our tests on NpO₂ and PuO₂, the gap in r²SCAN+U was 0.9 to 1.4 eV too narrow (against the measured gaps in McCleskey et al., J. Appl. Phys. 113, 013515, 2013).", "r²SCAN+U can choose the wrong magnetic order, or give one to a crystal that really has none."], "caution": "Some of these results are doubtful; see the notes after them.", "structure": {"cell": {"a": 8.082, "b": 11.555, "c": 8.252}, "sites": [["Ac", "4a", 0, 0, 0], ["Ac", "8g", 0.2348, 0.265, 0.25], ["Pu", "4b", 0, 0.5, 0], ["O", "4c", 0, 0.1328, 0.25], ["O", "4c", 0, 0.4303, 0.25], ["O", "4c", 0, 0.871, 0.25], ["O", "16h", 0.1959, 0.3787, 0.5261]], "relaxed_in": "r²SCAN+U (U = 1 eV on Pu)", "before_relaxation": {"source": "a calculated one from the Alexandria database", "space_group": "Cmcm", "cell": {"a": 8.107, "b": 11.57, "c": 8.264}, "sites": [["Ac", "4a", 0, 0, 0], ["Ac", "8g", 0.2348, 0.2651, 0.25], ["Pu", "4b", 0, 0.5, 0], ["O", "4c", 0, 0.1331, 0.25], ["O", "4c", 0, 0.4301, 0.25], ["O", "4c", 0, 0.8711, 0.25], ["O", "16h", 0.196, 0.3787, 0.5259]]}}, "values": {"formation_energy_eV_per_atom": -3.612, "energy_above_hull_meV_per_atom": 0, "band_gap_eV": 1.73, "gap_is_direct": true, "least_direct_gap_eV": 1.73, "density_g_per_cm3": 8.94, "volume_Å3_per_atom": 17.51, "magnetic_order": "ferromagnetic", "kind_of_order_is_decided_in_this_method": false, "net_moment_μB_per_formula_unit": 3.0, "band_gap_with_spin_orbit_eV": 1.71, "dimensions_of_bonding": 3, "is_polar": false, "nearest_neighbours_Å": {"Pu–O": 2.13, "Ac–O": 2.44}, "neighbours": {"Ac1": "8 O (2 at 2.55, 2 at 2.57 and 4 at 2.84 Å) [distorted AcO₈ cube]", "Ac2": "7 O at 2.44 to 2.69 Å", "Pu": "6 O (4 at 2.13 and 2 at 2.21 Å) [PuO₆ octahedron, angles 82 to 98°]", "O1 and O3": "4 Ac at 2.44 to 2.57 Å", "O2": "2 Pu at 2.21 Å (137° apart) and 2 Ac at 2.69 Å", "O4": "1 Pu at 2.13 Å and 3 Ac (1 at 2.55, 1 at 2.65 and 1 at 2.84 Å)"}, "shortest_distances_of_other_pairs_Å": {"Ac–Ac": 3.8, "Ac–Pu": 3.9}, "lowest_mixture_of_other_formulas": [{"formula": "Ac6PuO12", "space_group": "R-3", "share_of_atoms": 0.864, "formation_energy_eV_per_atom": -3.572, "structure_is_from": "Alexandria"}, {"formula": "PuO2", "space_group": "Fm-3m", "share_of_atoms": 0.136, "formation_energy_eV_per_atom": -3.613, "structure_is_from": "the Materials Project"}], "energy_above_that_mixture_meV_per_atom": -35}, "notes_on_the_results": {"notes": ["Through its 8 O, Ac1 shares edges with 10 Ac and 2 Pu. Through its 7 O, Ac2 shares edges with 7 Ac and 2 Pu, and corners with 1 Ac and 2 Pu. Through its 6 O, Pu shares edges with 6 Ac, and corners with 4 Ac and 2 Pu (Pu–O–Pu 137°).", "The relaxed crystal is itself among the listed phases, one from Alexandria.", "The magnetic order is undecided, since the lowest states are too close to rank with confidence.", "The gap depends on the order: in r²SCAN+U and on the same k-points, another state, with opposed spins and no net moment, has a gap that is 0.08 eV wider.", "Occupations of the f shells' natural orbitals, out of 1 for each spin, with U = 1 eV on Pu: Pu, majority 0.99 × 3, 0.35, 0.34, 0.25, 0.02 and minority 0.23, 0.21, 0.16, 0.08, 0.06, 0.05, 0.00. These 5f orbitals are found without spin–orbit coupling, which would mix them, so the real states are combinations of them.", "The electrons with a U may settle in several states, and this is the lowest that a search found in this cell. The orbitals with a U have less symmetry than the starting structure, and the atoms were free to follow.", "The band gap is direct, at Γ. Both edges of the gap belong to the majority spin."]}, "run_times": {"relaxation_and_ground_state": ["The learned potential PET-OMat, first guess at the structure, which DFT may not use (22 atoms): 9 s on 4 vCPUs (AMD EPYC).", "r²SCAN+U single point, 5 runs (22 atoms): from 51 s (36 k-points, light settings) to 5.3 min (36 k-points, spin-polarised) on 4 vCPUs (Intel Xeon), summing to 11 min.", "r²SCAN+U single point, 15 runs (spin-polarised): from 23 s (22 atoms, 36 k-points, light settings) to 11 min (44 atoms, 60 k-points) on 16 vCPUs, summing to 36 min.", "r²SCAN+U search for the lowest filling of the orbitals, 2 runs (22 atoms, 8 k-points, spin-polarised, light settings): 82 s to 11 min each on 4 vCPUs (Intel Xeon).", "r²SCAN+U relaxation, 4 runs (22 atoms, spin-polarised): from 4.3 min (36 k-points, 6 steps) to 10 min (36 k-points, 9 steps) on 16 vCPUs (Intel Xeon), summing to 30 min.", "r²SCAN+U single point with band energies, 3 runs (22 atoms, spin-polarised): from 54 s (16 k-points, bands at 17 k-points) to 3.5 min (120 k-points, bands at 35 k-points) on 16 vCPUs (Intel Xeon), summing to 7.4 min.", "r²SCAN+U+SOC single point with band energies (22 atoms, 16 k-points, bands at 17 k-points): 9.9 min on 16 vCPUs (Intel Xeon).", "Together these used 24 vCPU-hours."]}}